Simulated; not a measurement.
{"formula": "CeTeO5", "space_group": "C2/c", "property": "spin–orbit splittings at the band edges", "method": {"name": "r²SCAN with spin–orbit coupling", "program": "dft", "known_error": "In our tests on 11 semiconductors with no atom heavier than tellurium, r²SCAN's split-off energies were typically 5% under the measured ones (in Carrier and Wei, arXiv:cond-mat/0403409), while its gaps are usually too narrow, and its spin splittings have had only one test against measurement (Sakano et al., arXiv:1205.3005)."}, "notes": ["The bands, and so the gap, were made self-consistent with spin–orbit coupling, with no atom moved.", "The crystal has an inversion, which with time reversal keeps every level twofold, so no band's spins are split.", "The remaining notes are on the crystal's structure and ground state.", "The gap in r²SCAN is typically 20 to 30% too narrow, by our tests.", "With spin–orbit coupling a gap in r²SCAN is usually too narrow, so it needn't be nearer the real one than the gap without."], "values": {"r²SCAN_gap_without_the_coupling_eV": 1.62, "r²SCAN_gap_with_the_coupling_eV": 1.51, "valence_top_at": "Γ", "conduction_bottom_at": "Γ", "valence_spin_splitting_meV": 0, "valence_spin_splitting_coefficient_α_eV_Å": 0, "conduction_spin_splitting_meV": 0, "conduction_spin_splitting_coefficient_α_eV_Å": 0}, "structure": {"cell": {"a": 8.861, "b": 6.521, "c": 7.614, "beta": 115.48}, "sites": [["Ce", "4e", 0, 0.4638, 0.25], ["Te", "4a", 0, 0, 0], ["O", "4e", 0, 0.0787, 0.25], ["O", "8f", 0.01, 0.29, 0.9712], ["O", "8f", 0.2351, 0.0171, 0.6205]], "relaxed_in": "r²SCAN", "starting_structure": "a calculated one from the Alexandria database"}, "ground_state": {"method": "r²SCAN", "program": "dft", "energy_above_hull_meV_per_atom": 0, "magnetic_order": "none"}, "notes_on_the_results": {"notes": ["Without the coupling, neither edge is a threefold level that lies clear of the other bands, so no split-off energy is given."]}, "run_times": {"this_property": ["r²SCAN+SOC single point with band energies (14 atoms, 48 k-points, with a search for the band edges over many further k-points): 8 s on 16 vCPUs (AMD EPYC)."]}}